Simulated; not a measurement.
{"property": "adsorption energy", "adsorbate": "GaEt3", "adsorbate_name": "triethylgallium", "adsorbate_formula": "C6H15Ga", "surface": "α-cristobalite SiO₂(101) with 4.9 single silanols per nm²", "series": ["Adsorption of compounds of Ga on α-cristobalite SiO₂(101) with 4.9 single silanols per nm², changing the ligands", "Adsorption of the compounds MEt3 on α-cristobalite SiO₂(101) with 4.9 single silanols per nm², changing the central atom M", "Adsorption of GaEt3 on hydroxylated crystalline oxides, changing the oxide", "Adsorption of GaEt3 on hydroxylated SiO₂, changing its form and face", "Adsorption of GaEt3 on the metals, nitrides and oxides that meet in selective deposition, changing the surface", "Adsorption of GaEt3 on α-cristobalite SiO₂(101), changing how the surface is ended"], "definition": "The energy of the slab with one adsorbate, less those of the relaxed clean slab and the free adsorbate, so that a negative one means binding. It has no zero-point, thermal or spin–orbit term.", "method": "Plane-wave PAW DFT, with a dipole correction and Gaussian smearing of 0.01 eV, extrapolated to none. r²SCAN+rVV10 relaxed the slabs at a cutoff of 570 eV with the Γ point. rev-vdW-DF2, RPBE-D3, HSE06-D3 and ωB97M-V are self-consistent single points on those structures, at 510 eV (570 for ωB97M-V). D3 is the dftd3 library's, with zero damping for RPBE and Becke–Johnson damping for HSE06. The free adsorbate is in a box, at Γ, relaxed from a conformer that the learned potential OrbMol chose. The DFT code's cutoffs are the middle of a smooth edge, and its single points have its search for lower electronic states. The slab's runs have no spin, and that with the adsorbate was tested for a magnetic state.", "slab": "The slab was cut from the bulk crystal, with two sheets of tetrahedra. Its lowest layers are held at the bulk's places, and their cut bonds are capped with H. Its top was annealed with the learned potential PET-MAD-S 1.6, and r²SCAN+rVV10 then chose among several forms. Its cell has 64 O, 32 Si and 16 H, and one adsorbate on one side, which is 0.61 per nm².", "search": "The learned potential PET-MAD with D3 and another learned potential proposed poses from 240 starts and 48 further moves. DFT took a few steps in 10 trials, and went on to relax 4. The search was for the whole molecule, and didn't look for its reactions, whose products may lie much lower. Starts were put in contact, so a barrier may lie between the gas and a structure here.", "known_errors": "Against 14 measured energies of small molecules on hydroxylated silica, r²SCAN+rVV10 failed our check. It missed them by 0.51 eV on average (95% of their mean), mostly binding too strongly, and changes between like cases by 0.30 eV (326%). The other methods' errors in the energies were 83% in rev-vdW-DF2, 78% in RPBE-D3, 101% in HSE06-D3 and 93% in ωB97M-V. All but one of those cases set a powder against the best site of a small patch of glass, which has deep hollows and strained Si. They leave out additions across a Si–O bond, by a rule made after the first results. On quartz, the one crystal, r²SCAN+rVV10's error was 5%. None of those adsorbates had Ga. In 76 adsorptions of molecules on silicon and, less often, its oxide and nitride, mostly weak ones, the mean differences from our values corrected to CCSD(T) were 8% (0.05 eV) for r²SCAN+rVV10, 10% for rev-vdW-DF2, 12% for ωB97M-V, 15% for RPBE-D3 and 17% for HSE06-D3. In 70 random cases, two searches that were at least as thorough as this one differed by over 0.05 eV in five (by up to 1.2 eV, or about 50%), and in a sixth only one of them found a minimum with the molecule whole. So a lower structure is missed in a few per cent or more. In 25 cases, 1.3 to 2 times the area moved the energy by 0.02 eV on average (1%), and 0.19 at most. In 27 cases on nine crystalline faces, a slab half as thick again moved it by 0.01 eV on average (1%) and 0.08 at most, but on rutile TiO₂(110) the thickness moved it by up to 0.3 eV (12%).", "adsorption_energy_eV": {"r²SCAN+rVV10": -1.0, "rev-vdW-DF2": -0.83, "RPBE-D3": -0.76, "HSE06-D3": -1.01, "ωB97M-V": -1.01}, "agreement": "The 5 functionals agree on the sign. They span 0.25 eV, or 25% of r²SCAN+rVV10's value.", "log10_of_the_desorption_rate_per_s": {"about": "Only an estimate, which takes the binding energy for the barrier. Its prefactor of 1e16 per second is assumed, and could be off by two or three powers of ten. Each 0.1 eV of error in the energy is about another, and r²SCAN+rVV10 mostly binds too strongly, so the true rate is probably higher, and may lie outside the range. A reaction may come first.", "150 °C": {"r²SCAN+rVV10": 4, "range_over_the_functionals": [4, 7]}, "300 °C": {"r²SCAN+rVV10": 7, "range_over_the_functionals": [7, 9]}}, "in_r²SCAN+rVV10": {"geometry": {"about": "A bond here is a distance within 0.4 Å of the sum of two covalent radii, or 0.3 Å with H.", "binding": "Its Ga is bonded to 1 O of the surface.", "bonds_to_the_surface": {"adsorbate Ga (which had bonds to 3 C) to surface O (which had bonds to 1 H and 1 Si)": {"ang": [2.21], "bond_index_ICOBI": [0.27]}}, "height_of_its_lowest_C_over_the_outermost_O_ang": 1.32, "its_most_changed_bonds_free_and_adsorbed_ang": {"Ga–C": [[1.971, 1.999], [1.971, 1.985], [1.971, 1.979]]}, "angles_free_and_adsorbed_deg": {"at its bonded Ga": [[119.9, 120.0, 120.0], [117.7, 118.4, 121.2]]}, "largest_move_in_the_slab_but_for_H_ang": {"O": 0.32}, "shortest_distance_to_its_periodic_images_ang": 6.38}, "parts_of_the_energy_eV": {"straining_the_slab": 0.14, "straining_the_adsorbate": 0.12, "between_its_periodic_images_without_the_slab": 0.0, "joining_the_two_in_those_shapes": -1.26}, "rVV10's_term_within_the_whole_eV": -0.43, "bader_charges_e": {"net_on_the_adsorbate's_atoms": 0.0, "at_its_closest_bonds_before_and_after": {"adsorbate Ga (which had bonds to 3 C)": [1.26, 1.34], "surface O (which had bonds to 1 H and 1 Si)": [-1.45, -1.46]}}, "dipole_of_the_free_adsorbate_debye": 0.01, "shift_of_the_vacuum_level_on_adsorption_eV": 0.04, "other_relaxed_structures": [{"binding": "Its Ga is bonded to 1 O of the surface.", "closest_bonds": ["adsorbate Ga (which had bonds to 3 C) to surface O (which had bonds to 1 H and 1 Si), 2.26 Å"], "energy_from_the_same_zero_eV": -0.97}], "structure": {"about": "In Å, from the slab's nearest atom, with z along the outward normal.", "cell_ang": [[12.857, 0.0, 0.0], [-2.052, 12.692, 0.0], [0.0, 0.0, 29.0]], "adsorbate": ["Ga 3.32 -2.19 1.45", "C 1.37 -4.43 1.68", "C 2.71 -3.93 2.21", "H 1.02 -5.33 2.18", "H 0.59 -3.67 1.81", "H 1.44 -4.68 0.61", "H 3.48 -4.69 2.05", "H 2.65 -3.80 3.30", "C 2.53 0.58 0.76", "C 1.93 -0.79 1.13", "H 3.09 0.53 -0.18", "H 1.78 1.37 0.64", "H 3.23 0.91 1.53", "H 1.29 -0.71 2.01", "H 1.31 -1.20 0.32", "C 6.20 -2.67 0.97", "C 5.22 -1.64 1.53", "H 6.10 -3.64 1.47", "H 6.03 -2.84 -0.10", "H 7.24 -2.36 1.08", "H 5.33 -0.69 1.00", "H 5.46 -1.43 2.58"], "nearest_atoms_of_the_slab": ["H 0.00 0.00 0.00", "H -0.03 -3.55 -0.14", "O 3.31 -2.96 -0.62", "H 3.33 -3.93 -0.67", "O -0.67 0.50 -0.49", "O -0.34 -3.04 -0.90", "O 2.09 -1.30 -2.32", "O 5.79 -4.43 -2.36", "O 0.94 2.13 -1.89", "O 4.68 -1.11 -1.93", "O 3.54 -6.08 -0.96", "O 3.47 2.28 -2.60", "H 4.43 -6.15 -0.58", "O 6.74 -6.03 -0.58", "O 0.40 -5.10 -2.42", "Si 3.44 -2.13 -2.04", "Si 7.10 -5.30 -1.99", "O 8.38 -4.30 -1.90", "Si -0.32 1.12 -1.94", "O 7.21 -0.92 -2.60", "Si 5.02 2.64 -2.35", "O 9.00 0.10 -0.89", "O 5.25 3.34 -0.90", "O 5.83 1.25 -2.45", "Si -0.47 -3.74 -2.35", "Si 2.00 2.90 -2.84", "Si 5.74 -0.31 -2.85", "Si 0.91 -1.27 -3.43"]}}, "orbital_levels_from_the_vacuum_eV": {"about": "A thin slab's edges differ from a thick crystal's, and may be those of either face. An empty level within 1.2 eV of the vacuum is left out.", "r²SCAN+rVV10": {"clean_slab_over_the_whole_zone": {"highest_filled": -8.31, "lowest_empty": -1.59}, "free_adsorbate": {"highest_filled": -5.84}, "with_the_adsorbate_on_the_mesh": {"highest_filled": -5.62, "lowest_empty": -1.57, "shares_of_those_on_the_adsorbate": [0.98, 0.08]}}, "HSE06": {"clean_slab_over_the_whole_zone": {"highest_filled": -9.17, "lowest_empty": -1.4}, "free_adsorbate": {"highest_filled": -6.43}, "with_the_adsorbate_on_the_mesh": {"highest_filled": -6.18, "lowest_empty": -1.34, "shares_of_those_on_the_adsorbate": [0.98, 0.12]}}}, "runs_below": "They are those on the slab with its adsorbate, and any that ran out of memory. The references' had like inputs, and are left out with their warnings. The first steps were stopped after six on purpose, which the DFT code can call a failure.", "run_times": ["relaxations with a learned potential, and not DFT (134 atoms): 40 s on one shared H100.", "search for poses with the learned potential PET-MAD-S 1.6.0 and D3 (134 atoms): 2,565 s on 16 vCPUs (AMD EPYC).", "r²SCAN+rVV10 first steps from several poses in the DFT code, 3 runs (134 atoms): 373 to 792 s each on 8 vCPUs (AMD EPYC).", "r²SCAN+rVV10 relaxation, 4 runs (134 atoms): 43 to 362 s each on 8 vCPUs (AMD EPYC).", "r²SCAN+rVV10 single point, 2 runs (134 atoms): 110 to 249 s each on 8 vCPUs (AMD EPYC).", "rev-vdW-DF2 and RPBE single points (134 atoms): 49 s on 8 vCPUs (AMD EPYC).", "HSE06 single point (134 atoms): 18 s on one H200.", "ωB97M-V single point (134 atoms): 19 s on one H200."]}